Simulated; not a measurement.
{"formula": "CsZn2(BO3)Cl2", "space_group": "R32", "property": "electric field gradients and quadrupole couplings", "method": {"name": "r²SCAN", "program": "dft", "known_error": "In our tests on 74 crystals, 83 quadrupole couplings of various elements lay typically 10% from the measured ones, and within 25% four times in five, though small ones can be far off."}, "notes": ["The gradients are for atoms at rest. Vzz is the tensor's principal value of largest size. A coupling is the size of eQVzz/h, for the isotope's tabulated quadrupole moment Q (Stone, IAEA, INDC(NDS)-0833, 2021).", "The remaining notes are on the crystal's structure and ground state.", "The gap in r²SCAN is typically 20 to 30% too narrow, by our tests."], "caution": "Some of these results are doubtful; see the notes after them.", "structure": {"cell": {"a": 4.992, "c": 28.923}, "sites": [["Cs", "3a", 0, 0, 0], ["Zn", "6c", 0, 0, 0.1905], ["B", "3b", 0, 0, 0.5], ["O", "9e", 0.2755, 0, 0.5], ["Cl", "6c", 0, 0, 0.2687]], "relaxed_in": "r²SCAN", "starting_structure": "a calculated one from the Open Quantum Materials Database"}, "values": {"sites": {"Cs": {"Vzz_1e21_V_per_m2": -1.13, "asymmetry": 0.0, "isotope": "133Cs", "quadrupole_coupling_size_MHz": 0.094, "highest_NQR_line_MHz": 0.02}, "Zn": {"Vzz_1e21_V_per_m2": 1.14, "asymmetry": 0.0, "isotope": "67Zn", "quadrupole_coupling_size_MHz": 3.35, "highest_NQR_line_MHz": 1.01}, "B": {"Vzz_1e21_V_per_m2": 2.54, "asymmetry": 0.0, "isotope": "11B", "quadrupole_coupling_size_MHz": 2.5, "highest_NQR_line_MHz": 1.25}, "O": {"Vzz_1e21_V_per_m2": -6.22, "asymmetry": 0.95, "isotope": "17O", "quadrupole_coupling_size_MHz": 3.85, "highest_NQR_line_MHz": 1.03}, "Cl": {"Vzz_1e21_V_per_m2": 9.88, "asymmetry": 0.0, "Vzz_axis": "along c (towards a neighbouring Zn)", "isotope": "35Cl", "quadrupole_coupling_size_MHz": 19.5, "highest_NQR_line_MHz": 9.76}}}, "ground_state": {"method": "r²SCAN", "program": "dft", "energy_above_hull_meV_per_atom": 11, "magnetic_order": "none"}, "notes_on_the_results": {"notes": ["By Löwdin's projections, Cl's p orbital along the axis of Vzz holds 1.79 electrons, and the two across it 1.91 each on average. These counts move charge from anions to cations, so they compare only between sites with like neighbours, and to about 0.03 electron. In our tests an imbalance of under 0.2 electron followed the gradient poorly.", "Where the asymmetry is near 1, Vzz's sign and axis say little."]}, "run_times": {"this_property": ["r²SCAN single point with electric field gradients (9 atoms, 242 k-points): 13 s on 4 vCPUs (AMD EPYC).", "r²SCAN single point (9 atoms, 242 k-points): 18 s on 4 vCPUs (AMD EPYC).", "Together these used 2.1 vCPU-minutes."]}}